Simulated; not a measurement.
{"material": "amorphous SiO₂/largely crystalline HfO₂ with an oxide layer of 75% Li and 25% Ga", "family": "dipole layers between amorphous silica and largely crystalline hafnia", "design": {"dopant": "Li", "codopant": "Ga", "share": 25}, "added_cations_1e14_per_cm2": {"Ga": 1.81, "Li": 5.44}, "method": "Learned potentials made this structure. NEP89 quenched the two films, and PET-MAD relaxed them, and then, with every mass set to 25 u, melted the middle of the stack at 5000 K, held it at 3200 K for 4.5 ps, cooled it to 1400 K in 9 ps and then to 100 K, and relaxed it. r²SCAN at 500 eV (PAW, Γ point, dipole correction) then relaxed it for up to 12 steps, towards 0.12 eV/Å. Atoms tagged 0 stayed where the potentials put them, and those tagged 2 moved as one body. The undoped stacks' and crystalline oxides' values were calculated beforehand in the DFT code, with the same PAW files. A threshold shift is the vacuum step of a blank, which is the same stack with a layer of HfO₂, less this stack's.", "check_against_measurements": "This method missed its check: for six elements, differences between mean shifts were 0.32 V off, where 0.25 was allowed and predicting no change gives 0.44. That supports a large change's direction, and not its size. The other quantities are unchecked. No measured shift was compared for Ga. No measured shift was compared for Li.", "limits": "There is no silicon channel, gate metal or fixed charge, and the layer was put at the interface by hand. The potentials have no explicit long-range electrostatics. PET-MAD's energies favour large dipoles more than r²SCAN's do, so it probably exaggerates differences between layers. The slab's free faces can set its gap. The melt's height is fixed by an assumed volume for each oxide, which the added thickness mostly repeats.", "note": "This is one small glass. Its step scatters from glass to glass by 0.6 to 1.2 V, depending on the layer, so only the mean of many is a prediction. A state's shares are as the DFT code divides it among the atoms, and another division would give other shares.", "zero_of_the_shifts": "The blank only adds HfO₂ to HfO₂, which should shift nothing, yet its vacuum step lies 0.26 ± 0.05 V from that of the stack with no layer, for an unknown cause. So the zero of these shifts is unsure by about that much, and those from the blank were mostly more negative than the measured ones.", "threshold_shift_of_all_cells_V": {"mean": -0.715, "standard_error": 0.075, "cells": 126, "mean_from_the_stack_with_no_layer": -0.449}, "r2SCAN": {"vacuum_step_hafnia_less_silica_eV": -0.024, "slab_gap_eV": 4.192, "highest_filled_state_shares": {"Si": 0.0, "O": 0.96, "Hf": 0.04, "Li": 0.0, "Ga": 0.0}, "lowest_empty_state_shares": {"Si": 0.3, "O": 0.64, "Hf": 0.01, "Li": 0.03, "Ga": 0.02}, "threshold_shift_V": -1.76, "largest_force_left_eV_per_angstrom": 0.488, "dopants": {"Ga": {"effective_coordination_number": 3.8, "oxygen_bond_angstrom": 1.856, "share_of_its_oxygens_on_Si": 0.0, "share_of_its_oxygens_on_Hf": 0.88}, "Li": {"effective_coordination_number": 2.93, "oxygen_bond_angstrom": 1.932, "share_of_its_oxygens_on_Si": 0.47, "share_of_its_oxygens_on_Hf": 0.68}}, "Si_O_Si_bridges": 43, "oxygens_on_one_Si": 10, "O_O_bonds": 0}, "structure_from_the_learned_potentials": {"cell_angstrom": [10.5, 10.5, 28.0], "elements": "Si Si Si O O Si O Si O O O O O Si O Si O Si O O O Si O O Si O O O O O Si Si Si O Si Si O Si O O O O Si O Si O O O O O Si Si O O O Si Si O O O Si O O Si O O O O O O O O O O Hf O Hf Hf Hf O O Hf O O O O O O Hf Hf O Hf Hf O O Hf Hf O O Hf Hf Hf O O O Hf O Hf O Hf Hf O O O O O Hf O O Hf O O O O O O O O O O Hf O O O O O Hf O O Hf O O O Hf Li Ga O Li Ga O Li O O Li O Li O Li", "tags": "01111111100001010101110111110010001100111110011111000000000100001001011121112222112112211221212212122121211122121112112211112121121122212122222111111111111111", "positions_angstrom": [[6.223, 4.49, 6.748], [5.961, 4.235, 9.85], [8.402, 2.631, 10.658], [3.532, 2.463, 12.766], [9.343, 7.576, 13.338], [1.641, 5.564, 10.863], [0.997, 4.964, 9.51], [0.366, 7.377, 12.804], [0.596, 5.918, 12.091], [4.187, 0.811, 6.098], [7.568, 8.087, 6.2], [6.368, 3.982, 8.276], [7.666, 4.291, 6.0], [4.278, 9.603, 11.286], [9.73, 7.758, 7.681], [4.71, 2.108, 13.893], [4.166, 2.169, 8.292], [7.183, 0.831, 12.511], [9.373, 4.705, 7.935], [8.42, 1.825, 12.06], [4.578, 9.656, 12.829], [2.764, 7.364, 15.061], [4.89, 8.663, 6.553], [1.463, 7.627, 14.008], [7.881, 6.908, 12.761], [5.656, 5.807, 10.073], [7.485, 7.318, 11.19], [7.04, 10.448, 11.096], [3.679, 10.112, 8.391], [10.27, 10.38, 7.408], [7.465, 0.156, 9.524], [9.988, 9.17, 8.422], [6.169, 7.696, 7.008], [6.127, 0.39, 8.573], [6.202, 7.328, 10.162], [3.311, 3.047, 11.232], [9.416, 6.224, 5.651], [9.2, 7.764, 6.146], [9.81, 3.329, 10.318], [2.281, 2.237, 10.397], [3.67, 8.71, 15.175], [0.462, 8.462, 11.593], [1.61, 8.481, 10.448], [8.571, 9.499, 9.099], [10.389, 3.931, 8.947], [5.038, 8.322, 10.667], [8.252, 1.57, 9.434], [7.272, 3.761, 10.658], [2.24, 6.992, 10.351], [7.317, 10.299, 13.743], [9.216, 4.729, 6.305], [3.746, 9.859, 6.771], [6.428, 7.874, 8.632], [5.076, 3.48, 6.143], [2.205, 9.547, 6.231], [0.645, 10.102, 6.075], [0.906, 2.618, 6.406], [0.977, 9.071, 9.042], [0.717, 1.18, 5.603], [4.743, 3.401, 10.497], [3.995, 2.358, 6.672], [5.842, 6.102, 6.71], [2.51, 2.918, 6.28], [4.596, 0.791, 9.054], [4.564, 0.582, 10.631], [0.59, 2.769, 8.026], [10.373, 3.712, 5.729], [2.698, 9.49, 10.996], [10.183, 8.895, 5.38], [8.204, 5.347, 12.92], [6.02, 1.875, 12.946], [2.735, 4.603, 11.576], [9.603, 4.831, 20.798], [4.472, 0.812, 14.867], [9.374, 4.372, 14.265], [2.776, 4.157, 16.925], [0.854, 0.696, 21.091], [6.103, 8.604, 22.188], [2.599, 3.358, 22.19], [6.103, 10.078, 20.799], [6.056, 3.82, 17.061], [9.59, 2.104, 18.491], [6.102, 2.106, 20.605], [0.835, 1.088, 18.979], [2.142, 6.997, 16.563], [4.351, 2.061, 22.563], [0.852, 2.066, 22.563], [4.439, 0.868, 18.927], [6.038, 2.466, 18.554], [9.602, 3.36, 22.19], [2.604, 10.081, 20.804], [9.489, 7.801, 18.374], [6.099, 3.357, 22.19], [9.707, 6.152, 17.332], [0.853, 7.314, 22.564], [9.606, 8.609, 22.192], [4.428, 0.049, 17.028], [2.603, 2.108, 20.605], [6.156, 1.114, 17.054], [4.352, 0.694, 21.09], [4.35, 5.943, 21.083], [5.75, 9.097, 14.336], [6.106, 7.355, 20.601], [4.277, 6.345, 18.969], [7.848, 2.062, 22.561], [7.742, 10.207, 17.241], [6.695, 7.504, 13.688], [2.565, 2.464, 18.424], [7.853, 7.312, 22.557], [0.852, 5.948, 21.087], [5.888, 7.485, 18.395], [0.848, 4.508, 22.617], [8.11, 3.523, 18.546], [0.522, 3.505, 18.023], [9.25, 1.158, 16.718], [4.351, 4.503, 22.611], [0.973, 5.198, 16.928], [1.157, 6.047, 18.944], [9.608, 2.111, 20.606], [2.603, 8.607, 22.19], [3.645, 6.053, 14.713], [5.969, 6.306, 16.793], [6.146, 9.231, 16.328], [7.916, 0.887, 18.965], [7.851, 4.504, 22.612], [7.707, 6.172, 18.889], [9.605, 10.081, 20.803], [7.578, 8.745, 18.632], [0.553, 5.085, 15.004], [6.102, 4.828, 20.798], [2.511, 7.594, 18.577], [9.228, 8.94, 16.725], [4.354, 7.31, 22.557], [2.601, 7.358, 20.603], [9.613, 7.36, 20.604], [4.283, 3.357, 18.834], [7.851, 5.943, 21.086], [4.179, 8.771, 18.078], [2.599, 4.831, 20.802], [7.852, 0.693, 21.09], [4.355, 9.751, 22.615], [7.851, 9.753, 22.616], [0.855, 9.757, 22.62], [4.549, 4.797, 16.239], [3.246, 4.556, 13.565], [7.509, 4.999, 17.332], [0.847, 8.695, 18.486], [1.082, 10.333, 17.447], [10.272, 1.134, 15.164], [4.692, 3.531, 14.697], [1.335, 1.341, 9.282], [2.697, 1.066, 17.005], [0.847, 10.274, 15.125], [10.29, 8.729, 15.222], [9.933, 2.506, 14.153], [9.494, 4.874, 18.887], [8.324, 4.494, 15.795], [2.67, 10.353, 14.52]]}, "structure_after_r2SCAN": {"cell_angstrom": [10.5, 10.5, 28.0], "elements": "Si Si Si O O Si O Si O O O O O Si O Si O Si O O O Si O O Si O O O O O Si Si Si O Si Si O Si O O O O Si O Si O O O O O Si Si O O O Si Si O O O Si O O Si O O O O O O O O O O Hf O Hf Hf Hf O O Hf O O O O O O Hf Hf O Hf Hf O O Hf Hf O O Hf Hf Hf O O O Hf O Hf O Hf Hf O O O O O Hf O O Hf O O O O O O O O O O Hf O O O O O Hf O O Hf O O O Hf Li Ga O Li Ga O Li O O Li O Li O Li", "tags": "01111111100001010101110111110010001100111110011111000000000100001001011121112222112112211221212212122121211122121112112211112121121122212122222111111111111111", "positions_angstrom": [[6.223, 4.49, 6.748], [5.923, 4.25, 9.838], [8.373, 2.659, 10.692], [3.423, 2.541, 12.687], [9.265, 7.618, 13.229], [1.588, 5.608, 10.772], [1.014, 4.984, 9.406], [0.253, 7.401, 12.62], [0.406, 5.95, 11.865], [4.187, 0.811, 6.098], [7.568, 8.087, 6.2], [6.368, 3.982, 8.276], [7.666, 4.291, 6.0], [4.269, 9.622, 11.275], [9.73, 7.758, 7.681], [4.578, 2.258, 13.826], [4.166, 2.169, 8.292], [7.081, 0.888, 12.559], [9.373, 4.705, 7.935], [8.342, 1.899, 12.131], [4.702, 9.749, 12.773], [2.637, 7.473, 14.753], [4.89, 8.663, 6.553], [1.466, 7.783, 13.619], [7.806, 6.91, 12.739], [5.588, 5.817, 10.033], [7.438, 7.276, 11.158], [7.024, 10.49, 11.131], [3.679, 10.112, 8.391], [10.27, 10.38, 7.408], [7.463, 0.162, 9.553], [9.988, 9.17, 8.422], [6.169, 7.696, 7.008], [6.127, 0.39, 8.573], [6.151, 7.324, 10.143], [3.229, 3.117, 11.168], [9.416, 6.224, 5.651], [9.2, 7.764, 6.146], [9.777, 3.379, 10.329], [2.232, 2.283, 10.318], [3.597, 8.757, 14.873], [0.296, 8.494, 11.415], [1.588, 8.514, 10.445], [8.571, 9.499, 9.099], [10.389, 3.931, 8.947], [4.994, 8.338, 10.627], [8.258, 1.575, 9.483], [7.228, 3.776, 10.66], [2.225, 7.034, 10.323], [7.203, 10.396, 13.83], [9.216, 4.729, 6.305], [3.746, 9.859, 6.771], [6.428, 7.874, 8.632], [5.076, 3.48, 6.143], [2.205, 9.547, 6.231], [0.645, 10.102, 6.075], [0.906, 2.618, 6.406], [0.977, 9.071, 9.042], [0.717, 1.18, 5.603], [4.68, 3.441, 10.456], [3.995, 2.358, 6.672], [5.842, 6.102, 6.71], [2.51, 2.918, 6.28], [4.596, 0.791, 9.054], [4.522, 0.603, 10.621], [0.59, 2.769, 8.026], [10.373, 3.712, 5.729], [2.665, 9.488, 11.092], [10.183, 8.895, 5.38], [8.085, 5.345, 13.0], [5.925, 1.97, 12.932], [2.638, 4.652, 11.527], [9.379, 5.504, 20.373], [4.231, 0.932, 14.709], [9.534, 4.37, 14.037], [2.439, 4.58, 16.552], [0.63, 1.369, 20.666], [5.879, 9.277, 21.763], [2.375, 4.031, 21.765], [5.879, 10.751, 20.374], [6.347, 4.364, 16.446], [9.465, 2.67, 18.01], [5.878, 2.779, 20.18], [0.643, 1.66, 18.572], [1.856, 7.326, 16.208], [4.127, 2.734, 22.138], [0.629, 2.739, 22.138], [4.164, 1.651, 18.533], [6.089, 3.077, 18.069], [9.379, 4.033, 21.766], [2.38, 10.754, 20.38], [9.291, 8.256, 17.977], [5.876, 4.03, 21.765], [9.29, 6.565, 16.797], [0.629, 7.987, 22.139], [9.382, 9.282, 21.767], [4.203, 0.642, 16.764], [2.379, 2.781, 20.18], [6.02, 1.617, 16.671], [4.128, 1.367, 20.665], [4.126, 6.616, 20.659], [5.64, 9.044, 14.362], [5.882, 8.028, 20.176], [4.055, 6.948, 18.524], [7.625, 2.734, 22.136], [7.603, 10.679, 16.877], [6.638, 7.532, 13.648], [2.408, 3.04, 18.005], [7.63, 7.984, 22.132], [0.628, 6.621, 20.662], [5.73, 8.05, 17.949], [0.625, 5.181, 22.192], [7.99, 4.124, 18.326], [0.403, 4.107, 17.937], [9.295, 1.46, 16.34], [4.127, 5.176, 22.186], [0.671, 5.582, 16.532], [0.67, 6.689, 18.509], [9.385, 2.784, 20.182], [2.38, 9.28, 21.765], [3.48, 6.139, 14.502], [5.678, 6.833, 16.391], [5.891, 9.586, 16.319], [7.75, 1.526, 18.51], [7.627, 5.177, 22.188], [7.479, 6.815, 18.474], [9.381, 10.754, 20.378], [7.512, 9.36, 18.36], [0.556, 5.466, 14.53], [5.878, 5.501, 20.373], [2.254, 8.144, 18.132], [8.898, 9.271, 16.265], [4.13, 7.982, 22.132], [2.378, 8.031, 20.178], [9.389, 8.033, 20.179], [4.317, 4.068, 17.964], [7.628, 6.616, 20.661], [3.788, 9.417, 17.759], [2.376, 5.504, 20.377], [7.628, 1.366, 20.665], [4.131, 10.424, 22.19], [7.627, 10.426, 22.191], [0.631, 10.43, 22.195], [4.489, 5.119, 16.12], [2.89, 4.51, 13.657], [7.745, 5.456, 16.938], [0.602, 9.248, 18.015], [0.915, 10.854, 17.127], [10.42, 1.321, 14.862], [4.502, 3.624, 14.685], [1.268, 1.315, 9.29], [2.431, 1.626, 16.63], [0.826, 10.345, 14.822], [10.015, 8.994, 14.838], [10.46, 2.672, 13.746], [9.556, 5.325, 18.63], [9.059, 4.234, 15.903], [2.605, 10.329, 14.128]]}, "run_times": ["melt and quench of 2 cells with the learned potential PET-MAD, 64 runs (158 atoms): 2,067 to 6,569 s each on 4 vCPUs (AMD EPYC, Intel Xeon).", "r²SCAN relaxation, 126 runs (158 atoms): 96 to 869 s each on 16 vCPUs (AMD EPYC, Intel Xeon).", "HSE06 single point, 4 runs (158 atoms): 362 to 880 s each on 16 vCPUs (AMD EPYC, Intel Xeon)."]}